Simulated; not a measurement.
{"formula": "AgSc2InTe4", "space_group": "Cmcm", "property": "Bader charges", "method": {"name": "r²SCAN+rVV10, with Bader's analysis of the density", "program": "our DFT code", "known_error": "In our tests on over 100 crystals, our DFT code's and VASP's mean charges of an element differed by 0.01 e in the median, and by about 0.3 e at most, in perchlorates, where our DFT code's match a calculation with all the electrons."}, "notes": ["Sites are numbered by element in the order of the structure's list, and are given only where an element's atoms differ by 0.05 e or more.", "A Bader charge is not an oxidation state: in a salt it's usually smaller, and in an alloy it also counts how the atoms share the space.", "Our own script averages the atoms' charges, and gives any maximum of the density on a bond between two like atoms of a non-metal or metalloid to those atoms.", "Electrons between the atoms, as in an electride, count as an atom's unless the density has a maximum there.", "The values leave out spin–orbit coupling.", "The remaining notes are on the crystal's structure and ground state.", "r²SCAN+rVV10 puts Cu's and Ag's filled d levels too high, so such a compound's gap is typically 0.6 to 1.1 eV too narrow, and can close."], "structure": {"cell": {"a": 4.21, "b": 14.25, "c": 15.12}, "sites": [["Ag", "4c", 0, 0.1597, 0.25], ["Sc", "8f", 0, 0.3729, 0.5724], ["In", "4c", 0, 0.8654, 0.25], ["Te", "4a", 0, 0, 0], ["Te", "4c", 0, 0.538, 0.25], ["Te", "8f", 0, 0.2687, 0.1015]], "relaxed_in": "r²SCAN+rVV10", "starting_structure": "a calculated one from the Alexandria database"}, "values": {"mean_charges_e": {"Ag": -0.01, "Sc": 1.68, "In": 0.58, "Te": -0.98}, "charges_of_unlike_sites_e": {"Te1": -1.2, "Te2": -0.81, "Te3": -0.96}, "mean_basin_volumes_Å3": {"Ag": 20.7, "Sc": 12.4, "In": 26.8, "Te": 38.6}}, "ground_state": {"method": "r²SCAN+rVV10", "program": "our DFT code", "energy_above_hull_meV_per_atom": 112, "magnetic_order": "none"}, "run_times": {"this_property": ["Our DFT code, r²SCAN+rVV10 single point with Bader charges (16 atoms, 192 k-points): 28 s on 16 vCPUs (AMD EPYC)."]}}